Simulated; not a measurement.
{"material": "amorphous Zr₀.₈Er₀.₂O₁.₉ on monolayer MoS₂", "family": "amorphous insulators on monolayer channels", "design": {"channel": "MoS2", "host": "Zr", "guest": "Er", "share": 0.2, "nitrogen": 0}, "what": "one periodic stack of amorphous Zr₀.₈Er₀.₂O₁.₉ and monolayer MoS₂, with two interfaces", "formula": "Er8Mo12Zr32H8O80S24", "method": "A stack is periodic, with one perfect trigonal prismatic sheet of 12 formula units between the two faces of a film of the insulator. The film was melted and quenched alone by the learned potential PET-MAD, with every mass set to 25 u, and four hydrogens on each face, which extra anions balance (two H₂O in an oxide). Restraints kept it within 21 Å, the anions apart, and each hydrogen on an anion near its face. That potential, with D3's dispersion, laid the sheet on the film and set the stack's height. Then r²SCAN+rVV10 relaxed its atoms for up to about eight steps at Γ, and r²SCAN at one other k-point lined up the sheet and the film's middle by the potentials at their atoms. The insulator's edges are medians over 6 cells of the glass alone, which PET-MAD quenched and r²SCAN relaxed. They are from PBE0 with 1/ε∞ of exact exchange, in one snapshot of PET-MAD's zero-point and 300 K vibrations. The sheet is cut from the 2H crystal, as r²SCAN+rVV10 relaxes that. Its edges are the free sheet's in HSE06, each moved as spin–orbit coupling moves r²SCAN's. The code is our DFT code, but for the crystal, the spin–orbit shifts and the glass's ε∞, which are VASP's.", "check_against_measurements": {"summary": "This method failed its check, against 20 barriers for holes by photoemission on MoS₂ and WS₂ of one or more layers. A change of insulator was 1.31 eV off (root mean square), where 0.5 was allowed and predicting no change gives 1.28. The values were 1.0 eV off, and the worst, one each of TiO₂ and ZnO, 2.5 eV. Three changes of channel on silica were 0.95 eV off, against 0.57. Six conduction edges by internal photoemission were from 0.4 eV too low to 1.4 eV too high. These figures are from before hydrogen was tethered to the anions in the melt. The channel's gap, which the barrier for electrons subtracts, is unchecked, as are the density, the permittivity and the bonds.", "properties": {}}, "known_limit": "Where our DFT code holds a lanthanide's 4f shell in the core, it uses pslibrary's PAW files with an added f projector. That projector was set by agreement with VASP, so a repeat in VASP isn't wholly independent.", "caveats": ["The barriers rest on the dipoles of the film's faces, which the potential and the assumed amount of hydrogen set, and the standard errors leave that out. The potential feels no long-range field, and nothing keeps a film unpolarised. So a stack's barriers are for the film's middle, between faces whose own can differ by 2 eV. An insulator that is grown on a sheet may meet it quite differently, and its screening of the sheet's gap isn't included.", "A stack has a gap if r²SCAN gives it over 0.3 eV at its one k-point. The others are averaged in, and the mean is unsound if they are the majority.", "The learned potential treated Er as Y. DFT has Er with its 4f shell in the core, so the edges leave out any 4f levels.", "By our own rule, a cell is partly crystallised if its cations' strongest Bragg peak is over half a perfect crystal's. Glassy ones have 0.15 to 0.4 of it, and some lie between.", "The hybrid's gaps of these glasses can miss those of real films by about 2 eV either way. Silica's is 9.9 eV against a measured 8.9 (Afanas'ev and Stesmans, 2000).", "The quick quench leaves defects in some films, such as molecules of water, or silicon with under four anions."], "against_photoemission": "This very pair wasn't compared. In the check's ZrO₂ on monolayer MoS₂, the barrier for holes is 1.51 eV below one group's measured value. In the check's ZrO₂ on multilayer MoS₂, the barrier for holes is 0.23 eV above one group's measured value. Those two groups' measurements conflict by about 1.7 eV, once the calculated change with thickness is allowed for. This design may miss by another amount.", "this_stack": {"electron_barrier_ev": 1.546, "hole_barrier_ev": 1.959, "r2scan_gap_at_one_k_point_ev": 2.108}, "mean_of_all_stacks": {"electron_barrier_ev": 2.247, "hole_barrier_ev": 1.257, "percent_with_a_gap": 100.0}, "partly_crystallised": false, "strongest_bragg_peak_of_the_cations": 0.313, "closest_pair_across_without_hydrogen": {"atoms": "S–O", "angstrom": 3.07}, "hydrogens_on_no_anion": 0, "oxygens_with_two_or_more_hydrogens": 0, "quench_ps": 14.1, "structure_from_learned_potential": {"lattice_angstrom": [[11.0, 0.0, 0.0], [-5.5, 9.526, 0.0], [0.0, 0.0, 24.004]], "sites_fractional": [["Mo", 0.1968, 0.692, 0.0479], ["S", 0.8644, 0.358, 0.9829], ["S", 0.8659, 0.3601, 0.1119], ["Mo", 0.3633, 0.0257, 0.0489], ["S", 0.0306, 0.6929, 0.9831], ["S", 0.0305, 0.6926, 0.1122], ["Mo", 0.1963, 0.1925, 0.0483], ["S", 0.8633, 0.8579, 0.9829], ["S", 0.8628, 0.8583, 0.1128], ["Mo", 0.3639, 0.5256, 0.0479], ["S", 0.0299, 0.1912, 0.9831], ["S", 0.0296, 0.1917, 0.1128], ["Mo", 0.5311, 0.8585, 0.0483], ["S", 0.1968, 0.5255, 0.9831], ["S", 0.1965, 0.525, 0.1128], ["Mo", 0.5301, 0.3587, 0.048], ["S", 0.196, 0.0256, 0.9845], ["S", 0.1956, 0.0258, 0.1132], ["Mo", 0.6971, 0.6922, 0.0478], ["S", 0.3639, 0.3586, 0.9831], ["S", 0.3638, 0.3592, 0.1129], ["Mo", 0.8634, 0.0244, 0.0478], ["S", 0.5306, 0.6926, 0.983], ["S", 0.5305, 0.6919, 0.1128], ["Mo", 0.6974, 0.1916, 0.048], ["S", 0.3648, 0.8597, 0.9839], ["S", 0.3638, 0.8588, 0.113], ["Mo", 0.8643, 0.5254, 0.0474], ["S", 0.5295, 0.1914, 0.9837], ["S", 0.5308, 0.1934, 0.1132], ["Mo", 0.0287, 0.8582, 0.0482], ["S", 0.6966, 0.5246, 0.9831], ["S", 0.6978, 0.5254, 0.1126], ["Mo", 0.0309, 0.3581, 0.0477], ["S", 0.6965, 0.0246, 0.9829], ["S", 0.6977, 0.0257, 0.1129], ["O", 0.7058, 0.3718, 0.6533], ["Er", 0.0319, 0.6395, 0.7235], ["O", 0.7438, 0.498, 0.4458], ["Zr", 0.0115, 0.7993, 0.2892], ["Zr", 0.744, 0.7045, 0.6885], ["Zr", 0.8989, 0.4766, 0.4801], ["O", 0.4906, 0.6687, 0.7754], ["Er", 0.0426, 0.3413, 0.617], ["Zr", 0.2473, 0.5988, 0.3101], ["O", 0.5533, 0.0732, 0.6565], ["O", 0.0021, 0.6133, 0.5427], ["O", 0.2652, 0.695, 0.7412], ["O", 0.9733, 0.648, 0.2353], ["O", 0.9364, 0.8942, 0.3598], ["O", 0.5705, 0.9207, 0.4526], ["O", 0.8871, 0.426, 0.7561], ["O", 0.4929, 0.2196, 0.4505], ["Zr", 0.6564, 0.8901, 0.7852], ["O", 0.0823, 0.5047, 0.4414], ["O", 0.2869, 0.79, 0.5008], ["O", 0.3056, 0.9403, 0.4072], ["O", 0.3629, 0.9959, 0.7602], ["O", 0.6253, 0.9396, 0.2625], ["Zr", 0.9351, 0.2869, 0.3661], ["Zr", 0.7861, 0.9095, 0.3008], ["O", 0.5529, 0.8572, 0.7036], ["O", 0.5591, 0.118, 0.3563], ["O", 0.3105, 0.2487, 0.8305], ["O", 0.3481, 0.0483, 0.5404], ["Zr", 0.2066, 0.0301, 0.7968], ["Zr", 0.5796, 0.5459, 0.3055], ["O", 0.9498, 0.2943, 0.5214], ["O", 0.6049, 0.2781, 0.7675], ["O", 0.7793, 0.616, 0.7559], ["O", 0.1288, 0.1951, 0.6167], ["Zr", 0.3847, 0.9062, 0.6914], ["Zr", 0.4024, 0.6221, 0.6926], ["O", 0.3282, 0.0233, 0.8672], ["O", 0.8352, 0.8834, 0.6343], ["Zr", 0.5236, 0.7295, 0.4281], ["O", 0.7869, 0.3482, 0.3293], ["Zr", 0.8814, 0.7951, 0.8132], ["Zr", 0.1814, 0.728, 0.4173], ["Zr", 0.2056, 0.6985, 0.5789], ["O", 0.4251, 0.3294, 0.5625], ["O", 0.3408, 0.6833, 0.3871], ["O", 0.3423, 0.7135, 0.2435], ["O", 0.1975, 0.5126, 0.5553], ["Er", 0.3366, 0.3541, 0.3855], ["O", 0.7017, 0.0918, 0.7715], ["O", 0.0642, 0.8502, 0.7512], ["Zr", 0.4365, 0.0083, 0.4771], ["O", 0.0648, 0.4259, 0.3096], ["O", 0.1143, 0.2997, 0.401], ["O", 0.6753, 0.7108, 0.4743], ["O", 0.7012, 0.2924, 0.8713], ["O", 0.4689, 0.2926, 0.333], ["O", 0.6113, 0.0988, 0.5335], ["O", 0.6405, 0.7187, 0.2553], ["O", 0.1996, 0.83, 0.648], ["O", 0.6074, 0.502, 0.8489], ["O", 0.7533, 0.2813, 0.2237], ["O", 0.9421, 0.8874, 0.4673], ["O", 0.0254, 0.531, 0.6406], ["O", 0.8702, 0.0909, 0.4194], ["Zr", 0.3505, 0.0715, 0.3358], ["O", 0.4999, 0.8799, 0.8385], ["O", 0.7431, 0.8369, 0.8463], ["O", 0.6334, 0.462, 0.2453], ["O", 0.9127, 0.8918, 0.2513], ["O", 0.8401, 0.1227, 0.3122], ["O", 0.2158, 0.1246, 0.3776], ["O", 0.0495, 0.9533, 0.8483], ["O", 0.5583, 0.6232, 0.6527], ["O", 0.8109, 0.8681, 0.7422], ["Zr", 0.7747, 0.1141, 0.4888], ["O", 0.4587, 0.0749, 0.258], ["O", 0.3702, 0.7386, 0.6288], ["Zr", 0.0381, 0.0624, 0.4204], ["Zr", 0.2857, 0.2788, 0.6805], ["Zr", 0.7395, 0.2565, 0.7159], ["O", 0.9211, 0.6363, 0.8455], ["Zr", 0.8123, 0.7065, 0.4103], ["Er", 0.58, 0.4857, 0.5072], ["Zr", 0.1659, 0.4024, 0.4849], ["O", 0.3782, 0.5061, 0.4627], ["O", 0.1833, 0.7288, 0.8621], ["Zr", 0.3283, 0.6979, 0.8233], ["Er", 0.0715, 0.9448, 0.6638], ["O", 0.7957, 0.2855, 0.432], ["Zr", 0.2334, 0.1421, 0.5575], ["O", 0.1562, 0.2005, 0.4906], ["O", 0.3219, 0.135, 0.6415], ["O", 0.3729, 0.5, 0.3158], ["O", 0.6547, 0.7635, 0.3628], ["O", 0.1396, 0.7065, 0.3352], ["Zr", 0.8574, 0.8426, 0.5477], ["Zr", 0.4365, 0.4699, 0.8149], ["O", 0.4201, 0.4261, 0.7331], ["Er", 0.6964, 0.9836, 0.6304], ["Zr", 0.6633, 0.1392, 0.2818], ["Er", 0.5452, 0.1057, 0.8305], ["Zr", 0.8481, 0.53, 0.6048], ["Er", 0.5425, 0.2138, 0.5926], ["O", 0.9146, 0.6973, 0.6592], ["O", 0.7508, 0.6361, 0.5681], ["Zr", 0.6291, 0.3243, 0.3905], ["O", 0.8421, 0.1925, 0.6567], ["O", 0.0608, 0.9385, 0.5703], ["O", 0.8059, 0.6228, 0.3283], ["O", 0.7317, 0.3925, 0.5414], ["O", 0.1976, 0.9615, 0.2836], ["Zr", 0.8117, 0.4675, 0.2578], ["Zr", 0.7429, 0.4413, 0.8196], ["O", 0.9831, 0.6795, 0.4327], ["O", 0.2297, 0.4362, 0.6715], ["O", 0.7832, 0.9796, 0.5435], ["O", 0.3088, 0.5243, 0.8539], ["O", 0.1619, 0.1267, 0.7307], ["O", 0.5724, 0.5049, 0.392], ["H", 0.5361, 0.8606, 0.2501], ["H", 0.3088, 0.7349, 0.21], ["H", 0.4069, 0.056, 0.2239], ["H", 0.6754, 0.7147, 0.2189], ["H", 0.0163, 0.6648, 0.8601], ["H", 0.3121, 0.2362, 0.8703], ["H", 0.2196, 0.8269, 0.8724], ["H", 0.2985, 0.0359, 0.9035]]}, "structure_after_r2scan": {"lattice_angstrom": [[11.0, 0.0, 0.0], [-5.5, 9.526, 0.0], [0.0, 0.0, 24.004]], "sites_fractional": [["Mo", 0.2118, 0.7707, 0.0482], ["S", 0.8788, 0.4375, 0.9827], ["S", 0.8781, 0.4378, 0.1128], ["Mo", 0.3796, 0.1046, 0.0482], ["S", 0.0459, 0.771, 0.9826], ["S", 0.0455, 0.7719, 0.1129], ["Mo", 0.2127, 0.2716, 0.048], ["S", 0.8788, 0.9371, 0.9822], ["S", 0.879, 0.9378, 0.1126], ["Mo", 0.3793, 0.6041, 0.0481], ["S", 0.0461, 0.2716, 0.9826], ["S", 0.045, 0.2703, 0.1129], ["Mo", 0.5462, 0.9368, 0.0479], ["S", 0.2125, 0.6042, 0.9832], ["S", 0.2117, 0.6039, 0.1131], ["Mo", 0.546, 0.4373, 0.0483], ["S", 0.213, 0.105, 0.9829], ["S", 0.212, 0.1042, 0.1129], ["Mo", 0.7126, 0.771, 0.0476], ["S", 0.3801, 0.4377, 0.983], ["S", 0.3793, 0.4375, 0.1134], ["Mo", 0.879, 0.1039, 0.0474], ["S", 0.5454, 0.77, 0.9825], ["S", 0.5463, 0.7707, 0.1131], ["Mo", 0.7119, 0.2704, 0.0477], ["S", 0.3795, 0.9368, 0.9835], ["S", 0.3794, 0.9373, 0.1133], ["Mo", 0.8795, 0.6048, 0.0478], ["S", 0.5454, 0.271, 0.9829], ["S", 0.5463, 0.2706, 0.1134], ["Mo", 0.0454, 0.9375, 0.0475], ["S", 0.7123, 0.6039, 0.9827], ["S", 0.7132, 0.6052, 0.1131], ["Mo", 0.0452, 0.4374, 0.048], ["S", 0.7117, 0.1035, 0.9824], ["S", 0.7125, 0.1034, 0.1124], ["O", 0.7033, 0.3465, 0.6521], ["Er", 0.0383, 0.6207, 0.7214], ["O", 0.7406, 0.4762, 0.4464], ["Zr", 0.0109, 0.7756, 0.2886], ["Zr", 0.7407, 0.6806, 0.6906], ["Zr", 0.8955, 0.4531, 0.4802], ["O", 0.4791, 0.645, 0.7792], ["Er", 0.0424, 0.3215, 0.6159], ["Zr", 0.2455, 0.5736, 0.3101], ["O", 0.5551, 0.0465, 0.6516], ["O", 0.9995, 0.5894, 0.543], ["O", 0.2593, 0.6715, 0.7417], ["O", 0.9775, 0.6265, 0.2345], ["O", 0.9359, 0.8712, 0.3598], ["O", 0.5686, 0.8969, 0.454], ["O", 0.8853, 0.4156, 0.757], ["O", 0.4841, 0.198, 0.4476], ["Zr", 0.6461, 0.8646, 0.7874], ["O", 0.0779, 0.4789, 0.4406], ["O", 0.2853, 0.7665, 0.5001], ["O", 0.3009, 0.917, 0.4066], ["O", 0.3577, 0.974, 0.7568], ["O", 0.6244, 0.9172, 0.2604], ["Zr", 0.9327, 0.2645, 0.3667], ["Zr", 0.7815, 0.8842, 0.2998], ["O", 0.5467, 0.832, 0.7046], ["O", 0.5564, 0.0957, 0.3565], ["O", 0.2669, 0.2235, 0.8301], ["O", 0.3471, 0.0232, 0.5405], ["Zr", 0.2006, 0.0079, 0.7949], ["Zr", 0.5777, 0.5163, 0.3042], ["O", 0.9477, 0.2711, 0.5227], ["O", 0.601, 0.2575, 0.7659], ["O", 0.7637, 0.5934, 0.76], ["O", 0.1305, 0.1798, 0.6136], ["Zr", 0.3859, 0.8853, 0.6889], ["Zr", 0.3954, 0.5964, 0.6954], ["O", 0.3335, 0.0225, 0.8635], ["O", 0.8412, 0.8615, 0.637], ["Zr", 0.5208, 0.7059, 0.4282], ["O", 0.7829, 0.323, 0.329], ["Zr", 0.8754, 0.7755, 0.8146], ["Zr", 0.1783, 0.7042, 0.4171], ["Zr", 0.2041, 0.6742, 0.5782], ["O", 0.4282, 0.305, 0.5603], ["O", 0.3383, 0.6602, 0.3871], ["O", 0.3406, 0.6948, 0.2445], ["O", 0.1949, 0.4895, 0.5544], ["Er", 0.3385, 0.333, 0.3862], ["O", 0.6966, 0.0683, 0.7689], ["O", 0.055, 0.8225, 0.7515], ["Zr", 0.4334, 0.9854, 0.476], ["O", 0.0605, 0.4026, 0.3096], ["O", 0.1145, 0.2767, 0.4003], ["O", 0.6704, 0.6857, 0.4747], ["O", 0.6936, 0.2653, 0.8691], ["O", 0.4689, 0.2746, 0.3315], ["O", 0.611, 0.0926, 0.527], ["O", 0.6351, 0.6911, 0.2551], ["O", 0.1946, 0.8054, 0.6486], ["O", 0.5816, 0.4587, 0.8512], ["O", 0.7604, 0.2586, 0.2236], ["O", 0.9363, 0.8676, 0.4679], ["O", 0.0241, 0.5081, 0.6405], ["O", 0.8707, 0.0722, 0.4211], ["Zr", 0.3499, 0.0514, 0.3354], ["O", 0.4913, 0.8628, 0.8386], ["O", 0.736, 0.8149, 0.8481], ["O", 0.6396, 0.4396, 0.2437], ["O", 0.9091, 0.8649, 0.2513], ["O", 0.8367, 0.0974, 0.3135], ["O", 0.2164, 0.1058, 0.3765], ["O", 0.0451, 0.9356, 0.8472], ["O", 0.5535, 0.597, 0.6567], ["O", 0.8002, 0.8461, 0.7431], ["Zr", 0.7718, 0.0894, 0.4904], ["O", 0.4599, 0.0559, 0.2575], ["O", 0.3615, 0.7101, 0.6307], ["Zr", 0.0373, 0.0406, 0.4192], ["Zr", 0.2793, 0.2551, 0.6797], ["Zr", 0.7441, 0.2439, 0.7167], ["O", 0.8983, 0.6144, 0.8545], ["Zr", 0.8094, 0.684, 0.4103], ["Er", 0.5842, 0.4655, 0.5086], ["Zr", 0.1634, 0.3768, 0.4841], ["O", 0.3752, 0.4808, 0.4619], ["O", 0.1719, 0.7197, 0.8586], ["Zr", 0.3175, 0.6805, 0.8251], ["Er", 0.0704, 0.9165, 0.663], ["O", 0.7928, 0.2636, 0.4323], ["Zr", 0.234, 0.12, 0.5571], ["O", 0.1554, 0.1766, 0.4898], ["O", 0.3214, 0.1147, 0.64], ["O", 0.3717, 0.4759, 0.317], ["O", 0.6548, 0.7436, 0.3637], ["O", 0.1363, 0.6804, 0.3357], ["Zr", 0.8533, 0.8239, 0.5487], ["Zr", 0.4142, 0.4408, 0.8187], ["O", 0.4018, 0.3993, 0.7365], ["Er", 0.7106, 0.9666, 0.6403], ["Zr", 0.6627, 0.1167, 0.2814], ["Er", 0.5415, 0.0857, 0.826], ["Zr", 0.8469, 0.5087, 0.6053], ["Er", 0.5421, 0.1913, 0.5909], ["O", 0.9108, 0.6696, 0.6619], ["O", 0.7495, 0.617, 0.5693], ["Zr", 0.6274, 0.3034, 0.3907], ["O", 0.8504, 0.1779, 0.6604], ["O", 0.0576, 0.9168, 0.5704], ["O", 0.8058, 0.6002, 0.3281], ["O", 0.7279, 0.3738, 0.5416], ["O", 0.1979, 0.9367, 0.2836], ["Zr", 0.8167, 0.4445, 0.257], ["Zr", 0.7315, 0.4205, 0.8214], ["O", 0.9802, 0.6566, 0.4331], ["O", 0.224, 0.4131, 0.6708], ["O", 0.7721, 0.9578, 0.5502], ["O", 0.2935, 0.5066, 0.8568], ["O", 0.1536, 0.0957, 0.7267], ["O", 0.573, 0.4835, 0.3908], ["H", 0.5345, 0.8381, 0.2481], ["H", 0.2984, 0.6968, 0.2094], ["H", 0.4006, 0.0118, 0.2256], ["H", 0.6719, 0.6874, 0.2189], ["H", 0.9969, 0.6446, 0.8644], ["H", 0.2123, 0.2059, 0.8639], ["H", 0.205, 0.8123, 0.8745], ["H", 0.3322, 0.0787, 0.8944]]}, "definitions": "The barrier for holes is the channel's valence edge less the insulator's, and that for electrons is the insulator's conduction edge less the channel's. By our own rule, the glass's valence edge passes over one filled level for every 20 anions, which in oxides usually puts it 0.2 to 0.7 eV under the highest, and with nitrogen can put it further. Its conduction edge passes over up to as many empty levels that are spread over fewer than ten atoms.", "run_times": ["r²SCAN and HSE06 on the channel in our DFT code, 2 runs (3 to 12 atoms): 8 to 30 s each on 16 vCPUs (AMD EPYC, Intel Xeon).", "melt, quench and vibrations of the glass with PET-MAD, 6 runs (87 atoms): 1,726 to 1,826 s each on 4 vCPUs (AMD EPYC).", "r²SCAN relaxation of the glass in our DFT code, 6 runs (87 atoms): 86 to 186 s each on 16 vCPUs (AMD EPYC).", "levels of the glass in our DFT code, once with HSE06 and twice with dielectric-dependent PBE0, 6 runs (87 atoms): 162 to 444 s each on 16 vCPUs (AMD EPYC, Intel Xeon).", "melt and quench of the film with PET-MAD, 16 runs (128 atoms): 2,053 to 2,733 s each on 4 vCPUs (AMD EPYC).", "relaxation of the sheet on the film with PET-MAD and D3, 16 runs (164 atoms): 289 to 742 s each on 4 vCPUs (AMD EPYC, Intel Xeon).", "r²SCAN+rVV10 relaxation of the stack in our DFT code, 16 runs (164 atoms): 76 to 183 s each on 16 vCPUs (AMD EPYC, Intel Xeon)."]}